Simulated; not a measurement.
{"series": "Knocking Ge, kicked with any ligands of its own, off Si₀.₅Ge₀.₅(100)-(2×1), with one H on each dimer atom, along the normal, after a modification (2 in the cell, or 1.6 per nm²)", "what_changes": "the modifier, and with it the site", "about": "These values are gathered from the members' own records, and the series may have further members that aren't given here. A pair of members is compared in the methods that have both. The methods disagree on it if two put it in opposite orders, each by more than any stated margin, and it's otherwise too close to tell if one is within that margin. Signs are counted likewise. A percentage is null where the mean size is within the margin. Agreement between methods doesn't show that they're right.", "quantities": [{"quantity": "the least kick that takes it off, in eV", "methods_and_checks": ["Molecular dynamics in r²SCAN in VASP, on few k-points, with each threshold found to within 3%. Where surfaces are compared, each has one site, chosen for its few bonds to the host, and beside a foreign atom if any is. It needn't be the easiest site. A group's atoms all get the same velocity, and the threshold for a recoil of just one of them could be quite different. A sample was searched again in other functionals. Three thresholds in r²SCAN were checked against electron-beam damage. A threshold's largest part is the energy to free an atom, which was checked by 24 elements' cohesive energies, without zero-point or spin–orbit terms. In r²SCAN those are a mean of 0.36 eV (6%) off, and the differences between elements 0.51 eV (25%), of which 94% have the right sign. The three thresholds meet the marks that were set beforehand, and those differences miss theirs, of 20%. Neither check has a surface of this sort, so it's unchecked."], "members": [{"member": "added HCl: GeH₂ from atom 71, with 2 bonds to Ge and Si", "r²SCAN": 5.63}, {"member": "added HF: GeH₂ from atom 80, with 2 bonds to Ge and Si", "r²SCAN": 5.35}]}, {"quantity": "the frozen removal energy, in eV", "methods_and_checks": ["In VASP, on few k-points. The energy to take the kicked atoms far away with every atom frozen, theirs and the slab's, as single points on the r²SCAN structure. The slab and the free atoms are each neutral, and each the lowest that a few starting spins led to. The other methods start from r²SCAN's electronic states, and only rVV10 has long-range dispersion. Nothing relaxes, so it's more than a desorption energy. It can't be measured."], "members": [{"member": "added HCl: GeH₂ from atom 71, with 2 bonds to Ge and Si", "r²SCAN": 4.37, "r²SCAN+rVV10": 4.58, "PBEsol": 4.39, "RPBE": 3.52, "HSE06": 4.35}, {"member": "added HF: GeH₂ from atom 80, with 2 bonds to Ge and Si", "r²SCAN": 4.33, "r²SCAN+rVV10": 4.54, "PBEsol": 4.35, "RPBE": 3.49, "HSE06": 4.31}], "agreement": {"margin": 0.1, "all methods": {"on_each_member's_sign": {"agree": 2, "disagree": 0}, "on_each_pair's_order": {"agree": 0, "disagree": 0, "too_close_to_tell": 1}}, "r²SCAN+rVV10 against r²SCAN": {"on_each_member's_sign": {"agree": 2, "disagree": 0}, "on_each_pair's_order": {"agree": 0, "disagree": 0, "too_close_to_tell": 1}, "mean_difference": 0.21, "mean_absolute_difference_as_percent_of_the_mean_size": 4.8, "mean_absolute_difference_in_changes_between_members_as_percent_of_their_mean_size": null}, "PBEsol against r²SCAN": {"on_each_member's_sign": {"agree": 2, "disagree": 0}, "on_each_pair's_order": {"agree": 0, "disagree": 0, "too_close_to_tell": 1}, "mean_difference": 0.02, "mean_absolute_difference_as_percent_of_the_mean_size": 0.5, "mean_absolute_difference_in_changes_between_members_as_percent_of_their_mean_size": null}, "RPBE against r²SCAN": {"on_each_member's_sign": {"agree": 2, "disagree": 0}, "on_each_pair's_order": {"agree": 0, "disagree": 0, "too_close_to_tell": 1}, "mean_difference": -0.845, "mean_absolute_difference_as_percent_of_the_mean_size": 19.4, "mean_absolute_difference_in_changes_between_members_as_percent_of_their_mean_size": null}, "HSE06 against r²SCAN": {"on_each_member's_sign": {"agree": 2, "disagree": 0}, "on_each_pair's_order": {"agree": 0, "disagree": 0, "too_close_to_tell": 1}, "mean_difference": -0.02, "mean_absolute_difference_as_percent_of_the_mean_size": 0.5, "mean_absolute_difference_in_changes_between_members_as_percent_of_their_mean_size": null}}}]}